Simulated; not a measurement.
{"material": "amorphous SiO₂/largely crystalline HfO₂ with an oxide layer of 50% Ra and 50% Yb", "family": "dipole layers between amorphous silica and largely crystalline hafnia", "design": {"dopant": "Yb", "codopant": "Ra", "share": 50}, "added_cations_1e14_per_cm2": {"Ra": 3.63, "Yb": 3.63}, "method": "Learned potentials made this structure. NEP89 quenched the two films, and PET-MAD relaxed them, and then, with every mass set to 25 u, melted the middle of the stack at 5000 K, held it at 3200 K for 4.5 ps, cooled it to 1400 K in 9 ps and then to 100 K, and relaxed it. r²SCAN in VASP at 420 eV (PAW, Γ point, dipole correction) then relaxed it for up to 12 steps, towards 0.12 eV/Å. Atoms tagged 0 stayed where the potentials put them, and those tagged 2 moved as one body. A threshold shift is the vacuum step of a blank, which is the same stack with a layer of HfO₂, less this stack's. The learned potential is poor for open 4f shells, so it melted Lu in place of Yb, and only the DFT relaxation tells the two apart. There Yb is trivalent, with its 4f electrons held in the core, so their levels are left out of the gap. Our DFT code has no PAW file of Eu, Gd or Yb with 4f in the core, so VASP calculated these cells. The undoped ones are our DFT code's.", "check_against_measurements": "This method missed its check: for six elements, differences between mean shifts were 0.32 V off, where 0.25 was allowed and predicting no change gives 0.44. That supports a large change's direction, and not its size. The other quantities are unchecked. No measured shift was compared for Ra. No measured shift was compared for Yb.", "limits": "There is no silicon channel, gate metal or fixed charge, and the layer was put at the interface by hand. The potentials have no explicit long-range electrostatics. PET-MAD's energies favour large dipoles more than r²SCAN's do, so it probably exaggerates differences between layers. The slab's free faces can set its gap. The melt's height is fixed by an assumed volume for each oxide, which the added thickness mostly repeats.", "note": "This is one small glass. Its step scatters from glass to glass by 0.6 to 1.2 V, depending on the layer, so only the mean of many is a prediction. A state's shares are of its weight inside VASP's PAW spheres, and another division would give other shares.", "zero_of_the_shifts": "The blank only adds HfO₂ to HfO₂, which should shift nothing, yet its vacuum step lies 0.26 ± 0.05 V from that of the stack with no layer, for an unknown cause. So the zero of these shifts is unsure by about that much, and those from the blank were mostly more negative than the measured ones.", "threshold_shift_of_all_cells_V": {"mean": -0.791, "standard_error": 0.085, "cells": 128, "mean_from_the_stack_with_no_layer": -0.526}, "r2SCAN": {"vacuum_step_hafnia_less_silica_eV": 0.142, "slab_gap_eV": 3.704, "highest_filled_state_shares": {"O": 0.9, "Si": 0.0, "Hf": 0.09, "Yb": 0.01, "Ra": 0.01}, "lowest_empty_state_shares": {"O": 0.5, "Si": 0.32, "Hf": 0.02, "Yb": 0.11, "Ra": 0.05}, "threshold_shift_V": -1.832, "largest_force_left_eV_per_angstrom": 0.17, "dopants": {"Ra": {"effective_coordination_number": 5.17, "oxygen_bond_angstrom": 2.773, "share_of_its_oxygens_on_Si": 0.19, "share_of_its_oxygens_on_Hf": 0.76}, "Yb": {"effective_coordination_number": 5.09, "oxygen_bond_angstrom": 2.19, "share_of_its_oxygens_on_Si": 0.5, "share_of_its_oxygens_on_Hf": 0.5}}, "Si_O_Si_bridges": 44, "oxygens_on_one_Si": 8, "O_O_bonds": 0}, "structure_from_the_learned_potentials": {"cell_angstrom": [10.5, 10.5, 29.0], "elements": "O O O O O O O O O Si O O Si Si O Si Si Si O O O O O O O Si O O O O O Si O O O O O O O O O O Si Si Si O Si O O O Si O O O Si Si O O Si Si Si O Si O Si Si O O Si O Si Si O Hf O O O O O O O Hf Hf O O O Hf Hf O Hf O O O Hf Hf O Hf O O O Hf O O O O O O Hf O O O O Hf O O Hf O Hf Hf O O O O Hf O Hf O O O O O Hf O Hf Hf O Hf Hf O Hf O Hf O O O Yb Ra Ra Ra Yb O O O O O O Yb Yb O O Ra O", "tags": "100100010010101110101101110110001101111000110010000000101110111110110000222121121221112121122211111112121211212221111122122112111222221221222122111111111111111111", "positions_angstrom": [[3.418, 2.184, 11.979], [7.977, 2.748, 6.656], [0.426, 9.484, 7.239], [2.207, 1.102, 18.222], [2.584, 2.646, 5.529], [4.185, 0.449, 5.99], [9.515, 9.741, 5.052], [1.948, 9.079, 9.404], [2.039, 4.202, 7.555], [7.746, 1.691, 7.852], [10.385, 9.786, 12.123], [6.371, 1.012, 7.395], [2.326, 0.25, 9.139], [0.568, 9.525, 5.612], [4.711, 4.299, 12.812], [5.257, 4.988, 9.456], [1.707, 7.625, 10.19], [9.56, 9.828, 8.026], [6.41, 0.054, 9.966], [1.297, 8.131, 5.115], [0.268, 7.524, 10.953], [3.894, 0.334, 9.52], [8.597, 4.931, 5.415], [8.375, 8.228, 11.464], [7.607, 2.198, 9.43], [0.675, 2.699, 14.31], [0.085, 3.268, 6.027], [8.616, 6.067, 9.973], [5.407, 6.095, 10.631], [8.351, 9.051, 7.271], [9.152, 0.88, 7.856], [5.559, 10.349, 6.648], [9.687, 2.236, 14.838], [9.401, 5.99, 12.6], [2.138, 6.81, 7.29], [1.602, 1.023, 10.399], [9.597, 9.553, 9.585], [6.129, 2.132, 11.762], [1.742, 2.506, 15.488], [9.245, 4.48, 7.999], [2.243, 1.184, 7.681], [7.773, 6.522, 7.366], [9.281, 6.865, 11.223], [4.602, 7.344, 11.325], [9.147, 3.828, 6.49], [1.614, 5.299, 5.232], [4.716, 3.129, 11.717], [8.038, 7.598, 5.029], [1.598, 0.23, 5.279], [6.657, 4.666, 8.626], [1.607, 3.85, 6.037], [4.051, 5.562, 8.549], [10.165, 6.702, 6.395], [6.602, 9.758, 5.508], [7.07, 1.316, 10.682], [1.216, 6.734, 5.955], [0.95, 1.688, 12.995], [4.873, 7.357, 12.881], [5.114, 9.793, 9.42], [2.69, 1.112, 6.112], [0.058, 5.664, 13.793], [2.922, 7.43, 11.273], [9.162, 9.62, 11.118], [5.017, 8.584, 10.423], [2.16, 1.136, 11.96], [8.066, 5.465, 8.546], [4.749, 3.618, 10.167], [8.285, 0.517, 11.529], [8.619, 6.443, 5.993], [5.19, 9.317, 7.88], [2.451, 5.576, 8.303], [8.099, 9.102, 5.659], [5.627, 4.072, 22.154], [4.157, 7.572, 23.541], [2.862, 2.326, 23.916], [4.394, 2.736, 20.174], [5.304, 9.322, 23.966], [9.255, 5.894, 20.192], [9.677, 2.072, 19.981], [8.156, 4.074, 21.964], [4.917, 1.104, 18.35], [6.744, 5.822, 22.444], [1.493, 2.325, 22.441], [1.794, 2.446, 20.337], [7.139, 2.224, 20.222], [10.011, 1.086, 17.501], [1.494, 9.324, 22.439], [8.753, 3.967, 19.927], [0.055, 2.322, 23.968], [3.352, 1.037, 19.847], [2.96, 8.114, 15.02], [2.862, 9.327, 23.913], [2.86, 5.828, 23.915], [4.157, 0.572, 23.544], [5.924, 2.905, 18.689], [7.072, 4.579, 19.118], [3.175, 4.356, 19.826], [1.958, 3.952, 18.108], [9.908, 4.042, 18.19], [4.47, 4.137, 18.008], [8.301, 1.33, 16.519], [2.907, 7.574, 21.956], [1.592, 8.809, 20.231], [5.302, 5.822, 23.966], [4.024, 9.603, 19.793], [8.111, 5.825, 23.92], [7.134, 2.806, 16.982], [4.116, 7.504, 16.576], [0.377, 4.075, 22.154], [9.488, 9.209, 19.715], [0.378, 7.574, 22.153], [0.055, 9.324, 23.966], [9.408, 7.574, 23.546], [9.982, 5.786, 15.292], [6.812, 9.567, 20.231], [5.63, 9.742, 18.526], [7.514, 0.14, 17.977], [3.288, 3.558, 16.418], [4.156, 4.071, 23.544], [8.157, 0.574, 21.962], [5.117, 7.709, 18.492], [8.113, 2.326, 23.921], [8.158, 7.573, 21.962], [0.635, 2.392, 18.592], [4.323, 5.865, 20.221], [6.744, 2.324, 22.446], [0.166, 9.659, 14.761], [4.707, 2.804, 15.339], [2.62, 7.168, 17.923], [2.907, 0.574, 21.958], [5.629, 0.574, 22.154], [9.41, 0.572, 23.545], [0.378, 0.574, 22.15], [1.492, 5.825, 22.44], [3.356, 7.577, 19.826], [5.304, 2.323, 23.971], [6.745, 9.323, 22.444], [8.431, 0.353, 19.873], [5.631, 7.573, 22.153], [9.407, 4.073, 23.548], [8.113, 9.326, 23.919], [0.024, 7.49, 19.961], [2.904, 4.074, 21.96], [0.054, 5.824, 23.969], [1.649, 6.103, 9.576], [9.442, 0.424, 13.695], [4.9, 0.281, 14.46], [7.579, 6.878, 18.308], [1.1, 9.501, 17.14], [0.731, 5.543, 17.102], [5.061, 9.298, 16.57], [7.665, 0.444, 14.873], [1.351, 6.574, 13.45], [2.562, 5.246, 15.741], [2.712, 10.277, 12.61], [5.102, 6.168, 15.519], [3.508, 6.045, 13.916], [1.463, 8.734, 13.427], [0.583, 4.131, 13.579], [1.657, 5.985, 20.273], [6.747, 4.342, 14.637], [10.34, 7.219, 17.996]]}, "structure_after_r2SCAN": {"cell_angstrom": [10.5, 10.5, 29.0], "elements": "O O O O O O O O O Si O O Si Si O Si Si Si O O O O O O O Si O O O O O Si O O O O O O O O O O Si Si Si O Si O O O Si O O O Si Si O O Si Si Si O Si O Si Si O O Si O Si Si O Hf O O O O O O O Hf Hf O O O Hf Hf O Hf O O O Hf Hf O Hf O O O Hf O O O O O O Hf O O O O Hf O O Hf O Hf Hf O O O O Hf O Hf O O O O O Hf O Hf Hf O Hf Hf O Hf O Hf O O O Yb Ra Ra Ra Yb O O O O O O Yb Yb O O Ra O", "tags": "100100010010101110101101110110001101111000110010000000101110111110110000222121121221112121122211111112121211212221111122122112111222221221222122111111111111111111", "positions_angstrom": [[3.474, 2.175, 11.944], [7.977, 2.748, 6.656], [0.426, 9.484, 7.239], [2.69, 1.551, 17.856], [2.584, 2.646, 5.529], [4.185, 0.449, 5.99], [9.515, 9.741, 5.052], [1.956, 9.096, 9.36], [2.039, 4.202, 7.555], [7.746, 1.691, 7.852], [10.483, 9.711, 12.088], [6.371, 1.012, 7.395], [2.343, 0.256, 9.145], [0.568, 9.525, 5.612], [4.781, 4.3, 12.774], [5.258, 4.986, 9.456], [1.712, 7.641, 10.157], [9.56, 9.828, 8.026], [6.436, 0.073, 9.965], [1.297, 8.131, 5.115], [0.245, 7.522, 10.829], [3.919, 0.353, 9.492], [8.597, 4.931, 5.415], [8.387, 8.241, 11.441], [7.631, 2.211, 9.42], [0.687, 2.736, 14.24], [0.085, 3.268, 6.027], [8.597, 6.054, 9.978], [5.404, 6.108, 10.609], [8.351, 9.051, 7.271], [9.152, 0.88, 7.856], [5.559, 10.349, 6.648], [9.698, 2.238, 14.716], [9.479, 6.048, 12.597], [2.138, 6.81, 7.29], [1.631, 1.036, 10.393], [9.608, 9.548, 9.568], [6.187, 2.135, 11.759], [1.682, 2.568, 15.462], [9.245, 4.48, 7.999], [2.243, 1.184, 7.681], [7.773, 6.522, 7.366], [9.293, 6.877, 11.21], [4.612, 7.37, 11.298], [9.147, 3.828, 6.49], [1.614, 5.299, 5.232], [4.76, 3.115, 11.704], [8.038, 7.598, 5.029], [1.598, 0.23, 5.279], [6.657, 4.666, 8.626], [1.607, 3.85, 6.037], [4.051, 5.562, 8.549], [10.165, 6.702, 6.395], [6.602, 9.758, 5.508], [7.133, 1.316, 10.686], [1.216, 6.734, 5.955], [1.025, 1.68, 12.966], [4.89, 7.452, 12.84], [5.138, 9.814, 9.418], [2.69, 1.112, 6.112], [0.181, 5.69, 13.74], [2.945, 7.473, 11.201], [9.23, 9.608, 11.118], [5.063, 8.586, 10.382], [2.226, 1.128, 11.949], [8.066, 5.465, 8.546], [4.778, 3.603, 10.149], [8.356, 0.517, 11.503], [8.619, 6.443, 5.993], [5.19, 9.317, 7.88], [2.451, 5.576, 8.303], [8.099, 9.102, 5.659], [5.968, 4.208, 21.952], [4.499, 7.709, 23.339], [3.203, 2.462, 23.714], [4.706, 2.829, 20.046], [5.645, 9.458, 23.765], [9.457, 6.046, 19.922], [9.971, 2.276, 19.849], [8.498, 4.21, 21.762], [5.332, 1.137, 18.308], [7.085, 5.958, 22.243], [1.834, 2.461, 22.239], [2.104, 2.487, 20.131], [7.457, 2.378, 20.047], [10.249, 1.181, 17.453], [1.835, 9.46, 22.237], [8.978, 4.133, 19.71], [0.396, 2.458, 23.766], [3.706, 1.159, 19.617], [3.184, 8.065, 15.004], [3.204, 9.463, 23.712], [3.202, 5.964, 23.713], [4.498, 0.708, 23.342], [6.205, 3.005, 18.543], [7.33, 4.686, 18.813], [3.466, 4.435, 19.653], [2.17, 4.143, 18.053], [10.158, 4.191, 17.988], [4.663, 4.063, 17.814], [8.545, 1.278, 16.416], [3.248, 7.71, 21.755], [1.887, 8.902, 20.024], [5.643, 5.958, 23.764], [4.272, 9.667, 19.525], [8.453, 5.961, 23.718], [7.365, 2.737, 16.841], [4.514, 7.55, 16.513], [0.718, 4.211, 21.953], [9.856, 9.43, 19.645], [0.719, 7.711, 21.952], [0.397, 9.46, 23.765], [9.749, 7.71, 23.345], [10.188, 5.855, 15.263], [7.134, 9.734, 20.115], [5.987, 9.728, 18.412], [7.84, 0.058, 17.826], [3.412, 3.229, 16.403], [4.497, 4.208, 23.343], [8.499, 0.71, 21.76], [5.55, 7.714, 18.325], [8.455, 2.462, 23.719], [8.5, 7.709, 21.76], [0.861, 2.574, 18.432], [4.575, 5.947, 20.039], [7.086, 2.46, 22.244], [0.412, 9.634, 14.764], [4.756, 2.524, 15.218], [2.95, 7.204, 17.758], [3.248, 0.71, 21.756], [5.97, 0.71, 21.952], [9.751, 0.708, 23.343], [0.72, 0.71, 21.948], [1.834, 5.962, 22.239], [3.622, 7.655, 19.664], [5.645, 2.459, 23.769], [7.086, 9.46, 22.242], [8.749, 0.503, 19.693], [5.972, 7.709, 21.951], [9.748, 4.209, 23.346], [8.454, 9.462, 23.717], [0.197, 7.638, 19.825], [3.246, 4.21, 21.758], [0.396, 5.96, 23.767], [1.658, 6.094, 9.57], [9.657, 0.318, 13.694], [5.22, 0.006, 14.152], [8.119, 6.718, 17.414], [1.522, 9.65, 17.139], [1.19, 5.714, 17.007], [5.314, 9.377, 16.441], [7.896, 0.278, 14.832], [1.515, 6.533, 13.382], [2.835, 5.019, 15.632], [2.803, 10.262, 12.548], [5.422, 6.206, 15.4], [3.725, 5.97, 13.964], [1.746, 8.678, 13.507], [0.568, 4.132, 13.449], [1.931, 6.134, 20.111], [6.832, 4.061, 14.565], [10.687, 7.394, 17.854]]}, "run_times": ["melt and quench of 2 cells with the learned potential PET-MAD, 64 runs (162 atoms): 2,057 to 6,083 s each on 4 vCPUs (AMD EPYC, Intel Xeon).", "r²SCAN relaxation in VASP, 128 runs (162 atoms): 1,213 to 7,098 s each on 16 vCPUs (AMD EPYC, Intel Xeon).", "HSE06 single point in VASP, 4 runs (162 atoms): 1,849 to 2,240 s each on 16 vCPUs (AMD EPYC, Intel Xeon)."]}